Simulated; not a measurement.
{"formula": "CaHfO3", "space_group": "Cmcm", "property": "elastic stiffness", "method": {"name": "r²SCAN, from the stresses under small strains with the atoms relaxed, at 0 K", "program": "dft", "known_error": "In our tests of r²SCAN on semiconductors and insulators without moments, the bulk modulus was typically 6% from the measured one (167 crystals), and the shear modulus 4%, mostly too high (57)."}, "notes": ["The values leave out spin–orbit coupling.", "The remaining notes are on the crystal's structure and ground state.", "The gap in r²SCAN is typically 20 to 30% too narrow, by our tests."], "caution": "Some of these results are doubtful; see the notes after them.", "values": {"bulk_modulus_GPa": null, "shear_modulus_GPa": null, "young_modulus_GPa": null, "poisson_ratio": null, "elastically_stable": null, "elastic_constants_GPa": null, "density_g_per_cm3": 6.88}, "structure": {"cell": {"a": 7.967, "b": 8.032, "c": 8.041}, "sites": [["Ca", "4c", 0, 0.0071, 0.25], ["Ca", "4c", 0, 0.4819, 0.25], ["Hf", "8d", 0.25, 0.25, 0], ["O", "8e", 0.1864, 0, 0], ["O", "8f", 0, 0.3088, 0.5521], ["O", "8g", 0.1904, 0.2582, 0.25]], "relaxed_in": "r²SCAN", "starting_structure": "a calculated one from the Alexandria database"}, "ground_state": {"method": "r²SCAN", "program": "dft", "energy_above_hull_meV_per_atom": 32, "magnetic_order": "none"}, "notes_on_the_results": {"notes": ["A strain of about 1% moves atoms by up to 0.54 Å, and that cell ends about 30 meV per atom below the relaxed crystal. So the crystal is unstable, or only a small barrier keeps it from a lower structure, and there are no reliable elastic constants. Atoms of the site O3, counting that element's sites in the structure's order, move furthest, one of them roughly along [120], under the strain ε₃ = −1%, ε₆ = +1.5% (x along a and y in the plane of a and b).", "A linear fit to the stresses all the same gives, in GPa, C₁₁ = 316, C₁₂ = 83.2, C₁₃ = 86.4, C₂₂ = 322, C₂₃ = 100, C₃₃ = 300, C₄₄ = 98.5, C₅₅ = 92.5, C₆₆ = −94.6 (atoms relaxed under strains of about 1%, x along a and y in the plane of a and b). By those the crystal would be mechanically unstable, but such a fit can't show that it is. These numbers may be far off, and don't count as results.", "That fit includes the lower structure's stress, so its numbers aren't this crystal's.", "The remaining notes are on the crystal's structure and ground state.", "The crystal lies 32 meV per atom above another structure of this formula, one from the Materials Project in space group Pnma."]}, "run_times": {"this_property": ["r²SCAN relaxation in a fixed cell for the elastic constants, 6 runs (20 atoms, 72 k-points): from 13 s (4 steps) to 33 s (7 steps) on 16 vCPUs, summing to 2.0 min."]}}